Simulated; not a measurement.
{"material": "amorphous Pr₀.₇Al₀.₃O₁.₅ on 4H-SiC", "family": "amorphous insulators on GaN and silicon carbide", "design": {"channel": "4H-SiC", "host": "Pr", "guest": "Al", "share": 0.3, "nitrogen": 0}, "what": "one periodic stack of amorphous Pr₀.₇Al₀.₃O₁.₅ and 4H-SiC(0001), with two interfaces", "formula": "Al12Pr28C120H24O72Si120", "method": "Quenched from the melt with the learned potential PET-MAD, and partly relaxed in r²SCAN (our DFT code) with the channel's inner planes held. The barriers use this stack's line-up, HSE06 edges for the channel, and dielectric-dependent PBE0 edges for the vibrating glass. The channel is two mirrored halves, whose backs are capped with hydrogen and face each other across a gap.", "check_against_measurements": {"summary": "Barriers for holes were compared with 18 photoemission values from three groups, mostly of simple oxides on GaN. A change of insulator within one group's values was 0.63 eV off, against 1.03 eV for predicting no change, but among the metal oxides alone it was hardly better than predicting no change. Barriers for electrons failed the same check (1.6 eV off, no better than no change), and oxynitrides, the interface's own dipole and the other properties are unchecked.", "properties": {"barrier for holes": {"bar": "missed, with an error in a change of 0.63 eV, where 0.5 was allowed and predicting no change gives 1.03", "least_change_taken_as_resolved": "0.65 eV"}}, "failed": {"barrier for electrons": "an error in a change of 1.63 eV, against a bar of 0.50 and 1.60 for predicting no change"}}, "known_limit": "Against 12 measured cases on GaN and SiC, ten of this method's conduction edges were within about 0.8 eV, as often high as low. MgO's was about 3 eV too low, and that of an oxide of Al and Ti 1.5 eV too high. So a change in the barrier for electrons between insulators was no better than predicting none. Where our DFT code holds a lanthanide's 4f shell in the core, it uses pslibrary's PAW files with an added f projector. That projector was set by agreement with VASP, so a repeat in VASP isn't wholly independent.", "caveats": ["The learned potential treated Pr as La. DFT has Pr with its 4f shell in the core, so the edges leave out any 4f levels.", "By our own rule, a cell is partly crystallised if its cations' strongest Bragg peak is over half a perfect crystal's. Glassy ones have 0.15 to 0.4 of it, and some lie between.", "The hybrid's gaps of these glasses can miss those of real films by about 2 eV either way. Silica's is 9.9 eV against a measured 8.9 (Afanas'ev and Stesmans, 2000), and MgO's barriers on GaN are 2.3 eV for holes and 0.1 for electrons, against a measured 1.2 and 2.8 (Supardan and colleagues, 2019)."], "quench_ps": 13.8, "partly_crystallised": false, "strongest_bragg_peak_of_the_cations": 0.278, "barriers_ev": {"electrons": -0.168, "holes": 2.376}, "r2scan_gap_at_one_k_point_ev": 2.302, "largest_force_left_ev_angstrom": 0.07, "structure_from_learned_potential": {"lattice_angstrom": [[9.228, 5.328, 0.0], [-9.228, 5.328, 0.0], [0.0, 0.0, 46.918]], "sites_fractional": [["Si", 0.0042, 0.5025, 0.5852], ["Si", 0.1699, 0.8347, 0.5843], ["Si", 0.9976, 0.0047, 0.5848], ["Si", 0.1655, 0.3336, 0.5857], ["Si", 0.332, 0.6663, 0.5844], ["Si", 0.3267, 0.164, 0.5836], ["Si", 0.4992, 0.502, 0.5861], ["Si", 0.665, 0.8421, 0.5849], ["Si", 0.4985, 0.0046, 0.5807], ["Si", 0.6659, 0.3367, 0.585], ["Si", 0.8355, 0.6725, 0.5864], ["Si", 0.833, 0.1716, 0.5824], ["C", 0.1671, 0.6676, 0.5706], ["C", 0.331, 0.0015, 0.5695], ["C", 0.1637, 0.1683, 0.5706], ["C", 0.3332, 0.5, 0.5717], ["C", 0.4974, 0.835, 0.5704], ["C", 0.4985, 0.3345, 0.5721], ["C", 0.6668, 0.6711, 0.5728], ["C", 0.8321, 0.0037, 0.5706], ["C", 0.667, 0.1727, 0.5697], ["C", 0.834, 0.5034, 0.5727], ["C", 0.001, 0.8368, 0.5721], ["C", 0.0014, 0.336, 0.5709], ["Si", 0.1666, 0.6666, 0.5305], ["Si", 0.3323, 1.0, 0.5298], ["Si", 0.1658, 0.167, 0.5305], ["Si", 0.3333, 0.4996, 0.531], ["Si", 0.4994, 0.8329, 0.5302], ["Si", 0.4999, 0.3338, 0.531], ["Si", 0.6667, 0.6674, 0.5314], ["Si", 0.8333, 0.0004, 0.5304], ["Si", 0.667, 0.1684, 0.5297], ["Si", 0.8334, 0.5007, 0.5312], ["Si", 0.9999, 0.8338, 0.5311], ["Si", 0.0008, 0.334, 0.5306], ["C", 0.1667, 0.5, 0.5171], ["C", 0.3333, 0.8333, 0.5171], ["C", 0.1667, 1.0, 0.5171], ["C", 0.3333, 0.3333, 0.5171], ["C", 0.5, 0.6667, 0.5171], ["C", 0.5, 0.1667, 0.5171], ["C", 0.6667, 0.5, 0.5171], ["C", 0.8333, 0.8333, 0.5171], ["C", 0.6667, 1.0, 0.5171], ["C", 0.8333, 0.3333, 0.5171], ["C", 0.0, 0.6667, 0.5171], ["C", 0.0, 0.1667, 0.5171], ["Si", 0.1667, 0.5, 0.4768], ["Si", 0.3333, 0.8333, 0.4768], ["Si", 0.1667, 1.0, 0.4768], ["Si", 0.3333, 0.3333, 0.4768], ["Si", 0.5, 0.6667, 0.4768], ["Si", 0.5, 0.1667, 0.4768], ["Si", 0.6667, 0.5, 0.4768], ["Si", 0.8333, 0.8333, 0.4768], ["Si", 0.6667, 1.0, 0.4768], ["Si", 0.8333, 0.3333, 0.4768], ["Si", 0.0, 0.6667, 0.4768], ["Si", 0.0, 0.1667, 0.4768], ["C", 0.1667, 0.6667, 0.4633], ["C", 0.3333, 0.0, 0.4633], ["C", 0.1667, 0.1667, 0.4633], ["C", 0.3333, 0.5, 0.4633], ["C", 0.5, 0.8333, 0.4633], ["C", 0.5, 0.3333, 0.4633], ["C", 0.6667, 0.6667, 0.4633], ["C", 0.8333, 0.0, 0.4633], ["C", 0.6667, 0.1667, 0.4633], ["C", 0.8333, 0.5, 0.4633], ["C", 0.0, 0.8333, 0.4633], ["C", 0.0, 0.3333, 0.4633], ["Si", 0.1667, 0.6667, 0.4231], ["Si", 0.3333, 0.0, 0.4231], ["Si", 0.1667, 0.1667, 0.4231], ["Si", 0.3333, 0.5, 0.4231], ["Si", 0.5, 0.8333, 0.4231], ["Si", 0.5, 0.3333, 0.4231], ["Si", 0.6667, 0.6667, 0.4231], ["Si", 0.8333, 0.0, 0.4231], ["Si", 0.6667, 0.1667, 0.4231], ["Si", 0.8333, 0.5, 0.4231], ["Si", 0.0, 0.8333, 0.4231], ["Si", 0.0, 0.3333, 0.4231], ["C", 1.0, 0.5, 0.4098], ["C", 0.1667, 0.8333, 0.4098], ["C", 0.0, 0.0, 0.4098], ["C", 0.1667, 0.3333, 0.4098], ["C", 0.3333, 0.6667, 0.4098], ["C", 0.3333, 0.1667, 0.4098], ["C", 0.5, 0.5, 0.4098], ["C", 0.6667, 0.8333, 0.4098], ["C", 0.5, 1.0, 0.4098], ["C", 0.6667, 0.3333, 0.4098], ["C", 0.8333, 0.6667, 0.4098], ["C", 0.8333, 0.1667, 0.4098], ["Si", 1.0, 0.5, 0.3694], ["Si", 0.1667, 0.8333, 0.3694], ["Si", 0.0, 0.0, 0.3694], ["Si", 0.1667, 0.3333, 0.3694], ["Si", 0.3333, 0.6667, 0.3694], ["Si", 0.3333, 0.1667, 0.3694], ["Si", 0.5, 0.5, 0.3694], ["Si", 0.6667, 0.8333, 0.3694], ["Si", 0.5, 1.0, 0.3694], ["Si", 0.6667, 0.3333, 0.3694], ["Si", 0.8333, 0.6667, 0.3694], ["Si", 0.8333, 0.1667, 0.3694], ["C", 0.1667, 0.6667, 0.356], ["C", 0.3333, 0.0, 0.356], ["C", 0.1667, 0.1667, 0.356], ["C", 0.3333, 0.5, 0.356], ["C", 0.5, 0.8333, 0.356], ["C", 0.5, 0.3333, 0.356], ["C", 0.6667, 0.6667, 0.356], ["C", 0.8333, 0.0, 0.356], ["C", 0.6667, 0.1667, 0.356], ["C", 0.8333, 0.5, 0.356], ["C", 0.0, 0.8333, 0.356], ["C", 0.0, 0.3333, 0.356], ["H", 0.1667, 0.6667, 0.3332], ["H", 0.3333, 0.0, 0.3332], ["H", 0.1667, 0.1667, 0.3332], ["H", 0.3333, 0.5, 0.3332], ["H", 0.5, 0.8333, 0.3332], ["H", 0.5, 0.3333, 0.3332], ["H", 0.6667, 0.6667, 0.3332], ["H", 0.8333, 0.0, 0.3332], ["H", 0.6667, 0.1667, 0.3332], ["H", 0.8333, 0.5, 0.3332], ["H", 0.0, 0.8333, 0.3332], ["H", 0.0, 0.3333, 0.3332], ["Si", 0.9925, 0.496, 0.9995], ["Si", 0.1673, 0.8303, 0.9989], ["Si", 0.0025, 0.0054, 0.9988], ["Si", 0.1659, 0.337, 0.9981], ["Si", 0.335, 0.6679, 0.0012], ["Si", 0.3346, 0.1663, 0.0008], ["Si", 0.5021, 0.5046, 0.0009], ["Si", 0.6691, 0.8337, 0.0007], ["Si", 0.4988, 0.0014, 0.0026], ["Si", 0.6618, 0.3335, 0.9998], ["Si", 0.8341, 0.6711, 0.9986], ["Si", 0.8308, 0.1671, 0.0009], ["C", 0.1645, 0.6633, 0.0128], ["C", 0.3309, 0.9976, 0.014], ["C", 0.1683, 0.1707, 0.0124], ["C", 0.3326, 0.5011, 0.0133], ["C", 0.5025, 0.8351, 0.0137], ["C", 0.4988, 0.3353, 0.0139], ["C", 0.6697, 0.67, 0.0137], ["C", 0.8336, 0.0002, 0.0132], ["C", 0.6646, 0.1688, 0.014], ["C", 0.8293, 0.5015, 0.0124], ["C", 0.002, 0.8358, 0.012], ["C", 0.9991, 0.3337, 0.0131], ["Si", 0.1659, 0.6657, 0.0534], ["Si", 0.3323, 0.9993, 0.054], ["Si", 0.1668, 0.1676, 0.0532], ["Si", 0.3325, 0.4995, 0.0536], ["Si", 0.5007, 0.8336, 0.0542], ["Si", 0.4999, 0.3337, 0.0539], ["Si", 0.6678, 0.6675, 0.0539], ["Si", 0.8336, 0.9998, 0.0536], ["Si", 0.6664, 0.1675, 0.0541], ["Si", 0.8324, 0.5004, 0.0533], ["Si", 0.0004, 0.8338, 0.053], ["Si", 0.0004, 0.3337, 0.0534], ["C", 0.1667, 0.5, 0.067], ["C", 0.3333, 0.8333, 0.067], ["C", 0.1667, 1.0, 0.067], ["C", 0.3333, 0.3333, 0.067], ["C", 0.5, 0.6667, 0.067], ["C", 0.5, 0.1667, 0.067], ["C", 0.6667, 0.5, 0.067], ["C", 0.8333, 0.8333, 0.067], ["C", 0.6667, 1.0, 0.067], ["C", 0.8333, 0.3333, 0.067], ["C", 0.0, 0.6667, 0.067], ["C", 0.0, 0.1667, 0.067], ["Si", 0.1667, 0.5, 0.1073], ["Si", 0.3333, 0.8333, 0.1073], ["Si", 0.1667, 1.0, 0.1073], ["Si", 0.3333, 0.3333, 0.1073], ["Si", 0.5, 0.6667, 0.1073], ["Si", 0.5, 0.1667, 0.1073], ["Si", 0.6667, 0.5, 0.1073], ["Si", 0.8333, 0.8333, 0.1073], ["Si", 0.6667, 1.0, 0.1073], ["Si", 0.8333, 0.3333, 0.1073], ["Si", 0.0, 0.6667, 0.1073], ["Si", 0.0, 0.1667, 0.1073], ["C", 0.1667, 0.6667, 0.1208], ["C", 0.3333, 0.0, 0.1208], ["C", 0.1667, 0.1667, 0.1208], ["C", 0.3333, 0.5, 0.1208], ["C", 0.5, 0.8333, 0.1208], ["C", 0.5, 0.3333, 0.1208], ["C", 0.6667, 0.6667, 0.1208], ["C", 0.8333, 0.0, 0.1208], ["C", 0.6667, 0.1667, 0.1208], ["C", 0.8333, 0.5, 0.1208], ["C", 0.0, 0.8333, 0.1208], ["C", 0.0, 0.3333, 0.1208], ["Si", 0.1667, 0.6667, 0.161], ["Si", 0.3333, 0.0, 0.161], ["Si", 0.1667, 0.1667, 0.161], ["Si", 0.3333, 0.5, 0.161], ["Si", 0.5, 0.8333, 0.161], ["Si", 0.5, 0.3333, 0.161], ["Si", 0.6667, 0.6667, 0.161], ["Si", 0.8333, 0.0, 0.161], ["Si", 0.6667, 0.1667, 0.161], ["Si", 0.8333, 0.5, 0.161], ["Si", 0.0, 0.8333, 0.161], ["Si", 0.0, 0.3333, 0.161], ["C", 1.0, 0.5, 0.1743], ["C", 0.1667, 0.8333, 0.1743], ["C", 0.0, 0.0, 0.1743], ["C", 0.1667, 0.3333, 0.1743], ["C", 0.3333, 0.6667, 0.1743], ["C", 0.3333, 0.1667, 0.1743], ["C", 0.5, 0.5, 0.1743], ["C", 0.6667, 0.8333, 0.1743], ["C", 0.5, 1.0, 0.1743], ["C", 0.6667, 0.3333, 0.1743], ["C", 0.8333, 0.6667, 0.1743], ["C", 0.8333, 0.1667, 0.1743], ["Si", 1.0, 0.5, 0.2147], ["Si", 0.1667, 0.8333, 0.2147], ["Si", 0.0, 0.0, 0.2147], ["Si", 0.1667, 0.3333, 0.2147], ["Si", 0.3333, 0.6667, 0.2147], ["Si", 0.3333, 0.1667, 0.2147], ["Si", 0.5, 0.5, 0.2147], ["Si", 0.6667, 0.8333, 0.2147], ["Si", 0.5, 1.0, 0.2147], ["Si", 0.6667, 0.3333, 0.2147], ["Si", 0.8333, 0.6667, 0.2147], ["Si", 0.8333, 0.1667, 0.2147], ["C", 0.1667, 0.6667, 0.2281], ["C", 0.3333, 0.0, 0.2281], ["C", 0.1667, 0.1667, 0.2281], ["C", 0.3333, 0.5, 0.2281], ["C", 0.5, 0.8333, 0.2281], ["C", 0.5, 0.3333, 0.2281], ["C", 0.6667, 0.6667, 0.2281], ["C", 0.8333, 0.0, 0.2281], ["C", 0.6667, 0.1667, 0.2281], ["C", 0.8333, 0.5, 0.2281], ["C", 0.0, 0.8333, 0.2281], ["C", 0.0, 0.3333, 0.2281], ["H", 0.1667, 0.6667, 0.2509], ["H", 0.3333, 0.0, 0.2509], ["H", 0.1667, 0.1667, 0.2509], ["H", 0.3333, 0.5, 0.2509], ["H", 0.5, 0.8333, 0.2509], ["H", 0.5, 0.3333, 0.2509], ["H", 0.6667, 0.6667, 0.2509], ["H", 0.8333, 0.0, 0.2509], ["H", 0.6667, 0.1667, 0.2509], ["H", 0.8333, 0.5, 0.2509], ["H", 0.0, 0.8333, 0.2509], ["H", 0.0, 0.3333, 0.2509], ["O", 0.4082, 0.1697, 0.9166], ["O", 0.1453, 0.206, 0.901], ["Pr", 0.5609, 0.3812, 0.7634], ["Pr", 0.418, 0.6694, 0.7281], ["Al", 0.0097, 0.4043, 0.8039], ["O", 0.0051, 0.5105, 0.7769], ["O", 0.4467, 0.6846, 0.6785], ["Pr", 0.1403, 0.3952, 0.8666], ["Pr", 0.9192, 0.1263, 0.657], ["O", 0.9769, 0.1949, 0.7488], ["O", 0.8395, 0.676, 0.6219], ["O", 0.3524, 0.1601, 0.9664], ["Al", 0.5051, 0.1525, 0.9468], ["Al", 0.5981, 0.0234, 0.8953], ["O", 0.1466, 0.7114, 0.6723], ["Pr", 0.2092, 0.2494, 0.7247], ["O", 0.0615, 0.1322, 0.8449], ["Pr", 0.153, 0.5845, 0.9332], ["O", 0.5924, 0.3271, 0.8147], ["Al", 0.714, 0.7124, 0.9395], ["O", 0.5145, 0.5229, 0.9668], ["O", 0.5726, 0.7372, 0.8652], ["O", 0.6521, 0.3509, 0.8768], ["O", 0.323, 0.8428, 0.7254], ["O", 0.4937, 0.8464, 0.9135], ["Pr", 0.1429, 0.7515, 0.7718], ["O", 0.5075, 0.0242, 0.6156], ["O", 0.7454, 0.593, 0.6849], ["O", 0.1688, 0.3493, 0.963], ["O", 0.4961, 0.0509, 0.8684], ["O", 0.4568, 0.5631, 0.8157], ["Pr", 0.7305, 0.2319, 0.8403], ["O", 0.179, 0.2345, 0.6749], ["O", 0.8723, 0.2203, 0.8035], ["O", 0.2221, 0.8373, 0.8176], ["O", 0.6751, 0.8381, 0.7491], ["Al", 0.1721, 0.1204, 0.8714], ["O", 0.3602, 0.0611, 0.6681], ["O", 0.7396, 0.8822, 0.8082], ["Al", 0.329, 0.5089, 0.7884], ["O", 0.6473, 0.1011, 0.6679], ["O", 0.0148, 0.6539, 0.7273], ["O", 0.0126, 0.6667, 0.909], ["O", 0.3301, 0.6746, 0.7794], ["O", 0.8322, 0.8626, 0.9164], ["O", 0.1982, 0.4667, 0.7142], ["Pr", 0.9577, 0.3996, 0.7279], ["O", 0.1611, 0.3305, 0.6206], ["Pr", 0.0446, 0.1139, 0.7932], ["Pr", 0.3687, 0.368, 0.9323], ["O", 0.1113, 0.9216, 0.7056], ["O", 0.6542, 0.824, 0.9635], ["Pr", 0.0649, 0.71, 0.8576], ["O", 0.496, 0.9948, 0.9663], ["O", 0.9898, 0.0122, 0.6197], ["O", 0.6852, 0.2377, 0.7423], ["O", 0.357, 0.2199, 0.8609], ["O", 0.9727, 0.4882, 0.9649], ["O", 0.7099, 0.6134, 0.7682], ["O", 0.9496, 0.3651, 0.6773], ["Al", 0.4813, 0.197, 0.8829], ["O", 0.8337, 0.6831, 0.8496], ["O", 0.1651, 0.3883, 0.8054], ["Pr", 0.6588, 0.7079, 0.6525], ["O", 0.6645, 0.3244, 0.6219], ["O", 0.8172, 0.177, 0.6176], ["Pr", 0.8646, 0.7817, 0.7194], ["Al", 0.6587, 0.1612, 0.6328], ["Pr", 0.4966, 0.1027, 0.7078], ["Al", 0.4275, 0.6963, 0.8875], ["Pr", 0.4063, 0.2982, 0.6542], ["O", 0.6381, 0.1523, 0.9216], ["O", 0.1716, 0.8187, 0.9642], ["Pr", 0.88, 0.5257, 0.6549], ["O", 0.1007, 0.9363, 0.8775], ["O", 0.3565, 0.6902, 0.9658], ["Al", 0.1579, 0.7848, 0.7061], ["O", 0.995, 0.3814, 0.9039], ["O", 0.9507, 0.8812, 0.7709], ["Pr", 0.1137, 0.9469, 0.6521], ["O", 0.0047, 0.0173, 0.9642], ["O", 0.28, 0.1594, 0.7798], ["O", 0.9827, 0.4518, 0.839], ["O", 0.0157, 0.5029, 0.6199], ["Pr", 0.4626, 0.793, 0.8231], ["O", 0.3324, 0.6639, 0.6194], ["O", 0.6426, 0.3171, 0.9646], ["Pr", 0.718, 0.0676, 0.7681], ["Pr", 0.5983, 0.5113, 0.8469], ["Pr", 0.9238, 0.1504, 0.9282], ["Pr", 0.373, 0.0938, 0.8164], ["Pr", 0.3931, 0.8523, 0.6503], ["O", 0.6616, 0.8624, 0.6194], ["Pr", 0.0715, 0.8993, 0.9299], ["O", 0.83, 0.6821, 0.9631], ["O", 0.8577, 0.9089, 0.6783], ["O", 0.6362, 0.5589, 0.9167], ["Pr", 0.8323, 0.8936, 0.863], ["O", 0.1879, 0.8392, 0.6189], ["O", 0.5006, 0.497, 0.6215], ["Al", 0.7589, 0.7907, 0.7782], ["O", 0.2858, 0.68, 0.8652], ["O", 0.8207, 0.1619, 0.9669], ["O", 0.557, 0.0367, 0.8064], ["O", 0.3084, 0.1505, 0.6182], ["Al", 0.5062, 0.8453, 0.9515], ["O", 0.3778, 0.4554, 0.757], ["O", 0.7606, 0.0665, 0.8786], ["Pr", 0.192, 0.4874, 0.6577], ["O", 0.4411, 0.2785, 0.7154], ["O", 0.3265, 0.5308, 0.9048], ["Pr", 0.7855, 0.4521, 0.922]]}, "structure_after_r2scan": {"lattice_angstrom": [[9.228, 5.328, 0.0], [-9.228, 5.328, 0.0], [0.0, 0.0, 46.918]], "sites_fractional": [["Si", 0.0044, 0.5004, 0.5846], ["Si", 0.17, 0.8331, 0.5846], ["Si", 0.9979, 0.0015, 0.5848], ["Si", 0.1623, 0.3299, 0.5856], ["Si", 0.3309, 0.6637, 0.5841], ["Si", 0.3274, 0.1635, 0.5843], ["Si", 0.4982, 0.4993, 0.5868], ["Si", 0.664, 0.8398, 0.5851], ["Si", 0.4984, 0.0027, 0.5808], ["Si", 0.6664, 0.3342, 0.5852], ["Si", 0.8351, 0.669, 0.5864], ["Si", 0.833, 0.169, 0.5821], ["C", 0.1669, 0.6666, 0.5705], ["C", 0.3313, 0.0008, 0.5698], ["C", 0.164, 0.1662, 0.5708], ["C", 0.3322, 0.4971, 0.572], ["C", 0.4968, 0.8331, 0.5704], ["C", 0.4991, 0.3332, 0.5726], ["C", 0.666, 0.6688, 0.5732], ["C", 0.8321, 0.0012, 0.5707], ["C", 0.667, 0.1705, 0.5697], ["C", 0.8337, 0.5008, 0.5726], ["C", 0.0007, 0.8342, 0.5722], ["C", 0.0001, 0.3337, 0.5704], ["Si", 0.1667, 0.6666, 0.5306], ["Si", 0.3322, 0.9998, 0.5301], ["Si", 0.1659, 0.1666, 0.5307], ["Si", 0.3331, 0.499, 0.5312], ["Si", 0.4992, 0.8326, 0.5303], ["Si", 0.5, 0.3334, 0.5312], ["Si", 0.6664, 0.667, 0.5316], ["Si", 0.8333, 1.0, 0.5305], ["Si", 0.667, 0.1681, 0.5298], ["Si", 0.8332, 0.5, 0.5313], ["Si", 0.0001, 0.8333, 0.5312], ["Si", 0.0006, 0.3335, 0.5304], ["C", 0.1667, 0.5, 0.5171], ["C", 0.3333, 0.8333, 0.5171], ["C", 0.1667, 1.0, 0.5171], ["C", 0.3333, 0.3333, 0.5171], ["C", 0.5, 0.6667, 0.5171], ["C", 0.5, 0.1667, 0.5171], ["C", 0.6667, 0.5, 0.5171], ["C", 0.8333, 0.8333, 0.5171], ["C", 0.6667, 1.0, 0.5171], ["C", 0.8333, 0.3333, 0.5171], ["C", 0.0, 0.6667, 0.5171], ["C", 0.0, 0.1667, 0.5171], ["Si", 0.1667, 0.5, 0.4768], ["Si", 0.3333, 0.8333, 0.4768], ["Si", 0.1667, 1.0, 0.4768], ["Si", 0.3333, 0.3333, 0.4768], ["Si", 0.5, 0.6667, 0.4768], ["Si", 0.5, 0.1667, 0.4768], ["Si", 0.6667, 0.5, 0.4768], ["Si", 0.8333, 0.8333, 0.4768], ["Si", 0.6667, 1.0, 0.4768], ["Si", 0.8333, 0.3333, 0.4768], ["Si", 0.0, 0.6667, 0.4768], ["Si", 0.0, 0.1667, 0.4768], ["C", 0.1667, 0.6667, 0.4633], ["C", 0.3333, 0.0, 0.4633], ["C", 0.1667, 0.1667, 0.4633], ["C", 0.3333, 0.5, 0.4633], ["C", 0.5, 0.8333, 0.4633], ["C", 0.5, 0.3333, 0.4633], ["C", 0.6667, 0.6667, 0.4633], ["C", 0.8333, 0.0, 0.4633], ["C", 0.6667, 0.1667, 0.4633], ["C", 0.8333, 0.5, 0.4633], ["C", 0.0, 0.8333, 0.4633], ["C", 0.0, 0.3333, 0.4633], ["Si", 0.1667, 0.6667, 0.4231], ["Si", 0.3333, 0.0, 0.4231], ["Si", 0.1667, 0.1667, 0.4231], ["Si", 0.3333, 0.5, 0.4231], ["Si", 0.5, 0.8333, 0.4231], ["Si", 0.5, 0.3333, 0.4231], ["Si", 0.6667, 0.6667, 0.4231], ["Si", 0.8333, 0.0, 0.4231], ["Si", 0.6667, 0.1667, 0.4231], ["Si", 0.8333, 0.5, 0.4231], ["Si", 0.0, 0.8333, 0.4231], ["Si", 0.0, 0.3333, 0.4231], ["C", 1.0, 0.5, 0.4098], ["C", 0.1667, 0.8333, 0.4098], ["C", 0.0, 0.0, 0.4098], ["C", 0.1667, 0.3333, 0.4098], ["C", 0.3333, 0.6667, 0.4098], ["C", 0.3333, 0.1667, 0.4098], ["C", 0.5, 0.5, 0.4098], ["C", 0.6667, 0.8333, 0.4098], ["C", 0.5, 1.0, 0.4098], ["C", 0.6667, 0.3333, 0.4098], ["C", 0.8333, 0.6667, 0.4098], ["C", 0.8333, 0.1667, 0.4098], ["Si", 1.0, 0.5, 0.3694], ["Si", 0.1667, 0.8333, 0.3694], ["Si", 0.0, 0.0, 0.3694], ["Si", 0.1667, 0.3333, 0.3694], ["Si", 0.3333, 0.6667, 0.3694], ["Si", 0.3333, 0.1667, 0.3694], ["Si", 0.5, 0.5, 0.3694], ["Si", 0.6667, 0.8333, 0.3694], ["Si", 0.5, 1.0, 0.3694], ["Si", 0.6667, 0.3333, 0.3694], ["Si", 0.8333, 0.6667, 0.3694], ["Si", 0.8333, 0.1667, 0.3694], ["C", 0.1667, 0.6667, 0.356], ["C", 0.3333, 0.0, 0.356], ["C", 0.1667, 0.1667, 0.356], ["C", 0.3333, 0.5, 0.356], ["C", 0.5, 0.8333, 0.356], ["C", 0.5, 0.3333, 0.356], ["C", 0.6667, 0.6667, 0.356], ["C", 0.8333, 0.0, 0.356], ["C", 0.6667, 0.1667, 0.356], ["C", 0.8333, 0.5, 0.356], ["C", 0.0, 0.8333, 0.356], ["C", 0.0, 0.3333, 0.356], ["H", 0.1667, 0.6667, 0.3332], ["H", 0.3333, 0.0, 0.3332], ["H", 0.1667, 0.1667, 0.3332], ["H", 0.3333, 0.5, 0.3332], ["H", 0.5, 0.8333, 0.3332], ["H", 0.5, 0.3333, 0.3332], ["H", 0.6667, 0.6667, 0.3332], ["H", 0.8333, 0.0, 0.3332], ["H", 0.6667, 0.1667, 0.3332], ["H", 0.8333, 0.5, 0.3332], ["H", 0.0, 0.8333, 0.3332], ["H", 0.0, 0.3333, 0.3332], ["Si", 0.9927, 0.4937, 0.9993], ["Si", 0.168, 0.8285, 0.9986], ["Si", 0.0028, 0.002, 0.9981], ["Si", 0.1671, 0.3347, 0.9978], ["Si", 0.3349, 0.6662, 0.001], ["Si", 0.3358, 0.1645, 0.0004], ["Si", 0.505, 0.506, 0.9999], ["Si", 0.6697, 0.8329, 0.0003], ["Si", 0.499, 0.9982, 0.0024], ["Si", 0.6627, 0.33, 0.9993], ["Si", 0.8347, 0.6675, 0.9987], ["Si", 0.8327, 0.166, 0.9999], ["C", 0.1648, 0.6617, 0.0127], ["C", 0.332, 0.9964, 0.0138], ["C", 0.1686, 0.168, 0.0119], ["C", 0.3345, 0.4997, 0.0127], ["C", 0.5024, 0.8329, 0.0137], ["C", 0.5002, 0.3354, 0.0131], ["C", 0.6708, 0.6692, 0.0135], ["C", 0.8349, 0.9993, 0.0127], ["C", 0.6656, 0.1661, 0.0136], ["C", 0.8295, 0.4986, 0.0124], ["C", 0.0021, 0.8334, 0.0118], ["C", 0.0004, 0.3321, 0.0129], ["Si", 0.1659, 0.6652, 0.0533], ["Si", 0.3324, 0.9991, 0.0538], ["Si", 0.1668, 0.1671, 0.0529], ["Si", 0.3329, 0.4992, 0.0533], ["Si", 0.5007, 0.8333, 0.0541], ["Si", 0.5001, 0.334, 0.0534], ["Si", 0.6679, 0.6674, 0.0537], ["Si", 0.8338, 0.9995, 0.0533], ["Si", 0.6666, 0.167, 0.0538], ["Si", 0.8322, 0.4996, 0.0532], ["Si", 0.0004, 0.8334, 0.0528], ["Si", 0.0006, 0.3332, 0.0532], ["C", 0.1667, 0.5, 0.067], ["C", 0.3333, 0.8333, 0.067], ["C", 0.1667, 1.0, 0.067], ["C", 0.3333, 0.3333, 0.067], ["C", 0.5, 0.6667, 0.067], ["C", 0.5, 0.1667, 0.067], ["C", 0.6667, 0.5, 0.067], ["C", 0.8333, 0.8333, 0.067], ["C", 0.6667, 1.0, 0.067], ["C", 0.8333, 0.3333, 0.067], ["C", 0.0, 0.6667, 0.067], ["C", 0.0, 0.1667, 0.067], ["Si", 0.1667, 0.5, 0.1073], ["Si", 0.3333, 0.8333, 0.1073], ["Si", 0.1667, 1.0, 0.1073], ["Si", 0.3333, 0.3333, 0.1073], ["Si", 0.5, 0.6667, 0.1073], ["Si", 0.5, 0.1667, 0.1073], ["Si", 0.6667, 0.5, 0.1073], ["Si", 0.8333, 0.8333, 0.1073], ["Si", 0.6667, 1.0, 0.1073], ["Si", 0.8333, 0.3333, 0.1073], ["Si", 0.0, 0.6667, 0.1073], ["Si", 0.0, 0.1667, 0.1073], ["C", 0.1667, 0.6667, 0.1208], ["C", 0.3333, 0.0, 0.1208], ["C", 0.1667, 0.1667, 0.1208], ["C", 0.3333, 0.5, 0.1208], ["C", 0.5, 0.8333, 0.1208], ["C", 0.5, 0.3333, 0.1208], ["C", 0.6667, 0.6667, 0.1208], ["C", 0.8333, 0.0, 0.1208], ["C", 0.6667, 0.1667, 0.1208], ["C", 0.8333, 0.5, 0.1208], ["C", 0.0, 0.8333, 0.1208], ["C", 0.0, 0.3333, 0.1208], ["Si", 0.1667, 0.6667, 0.161], ["Si", 0.3333, 0.0, 0.161], ["Si", 0.1667, 0.1667, 0.161], ["Si", 0.3333, 0.5, 0.161], ["Si", 0.5, 0.8333, 0.161], ["Si", 0.5, 0.3333, 0.161], ["Si", 0.6667, 0.6667, 0.161], ["Si", 0.8333, 0.0, 0.161], ["Si", 0.6667, 0.1667, 0.161], ["Si", 0.8333, 0.5, 0.161], ["Si", 0.0, 0.8333, 0.161], ["Si", 0.0, 0.3333, 0.161], ["C", 1.0, 0.5, 0.1743], ["C", 0.1667, 0.8333, 0.1743], ["C", 0.0, 0.0, 0.1743], ["C", 0.1667, 0.3333, 0.1743], ["C", 0.3333, 0.6667, 0.1743], ["C", 0.3333, 0.1667, 0.1743], ["C", 0.5, 0.5, 0.1743], ["C", 0.6667, 0.8333, 0.1743], ["C", 0.5, 1.0, 0.1743], ["C", 0.6667, 0.3333, 0.1743], ["C", 0.8333, 0.6667, 0.1743], ["C", 0.8333, 0.1667, 0.1743], ["Si", 1.0, 0.5, 0.2147], ["Si", 0.1667, 0.8333, 0.2147], ["Si", 0.0, 0.0, 0.2147], ["Si", 0.1667, 0.3333, 0.2147], ["Si", 0.3333, 0.6667, 0.2147], ["Si", 0.3333, 0.1667, 0.2147], ["Si", 0.5, 0.5, 0.2147], ["Si", 0.6667, 0.8333, 0.2147], ["Si", 0.5, 1.0, 0.2147], ["Si", 0.6667, 0.3333, 0.2147], ["Si", 0.8333, 0.6667, 0.2147], ["Si", 0.8333, 0.1667, 0.2147], ["C", 0.1667, 0.6667, 0.2281], ["C", 0.3333, 0.0, 0.2281], ["C", 0.1667, 0.1667, 0.2281], ["C", 0.3333, 0.5, 0.2281], ["C", 0.5, 0.8333, 0.2281], ["C", 0.5, 0.3333, 0.2281], ["C", 0.6667, 0.6667, 0.2281], ["C", 0.8333, 0.0, 0.2281], ["C", 0.6667, 0.1667, 0.2281], ["C", 0.8333, 0.5, 0.2281], ["C", 0.0, 0.8333, 0.2281], ["C", 0.0, 0.3333, 0.2281], ["H", 0.1667, 0.6667, 0.2509], ["H", 0.3333, 0.0, 0.2509], ["H", 0.1667, 0.1667, 0.2509], ["H", 0.3333, 0.5, 0.2509], ["H", 0.5, 0.8333, 0.2509], ["H", 0.5, 0.3333, 0.2509], ["H", 0.6667, 0.6667, 0.2509], ["H", 0.8333, 0.0, 0.2509], ["H", 0.6667, 0.1667, 0.2509], ["H", 0.8333, 0.5, 0.2509], ["H", 0.0, 0.8333, 0.2509], ["H", 0.0, 0.3333, 0.2509], ["O", 0.4169, 0.1645, 0.916], ["O", 0.1474, 0.1862, 0.9011], ["Pr", 0.5634, 0.3625, 0.7633], ["Pr", 0.4258, 0.6544, 0.7271], ["Al", 0.0182, 0.3811, 0.8041], ["O", 0.0132, 0.4838, 0.7763], ["O", 0.4545, 0.6773, 0.6773], ["Pr", 0.137, 0.3687, 0.8678], ["Pr", 0.9271, 0.1244, 0.6553], ["O", 0.9884, 0.1794, 0.7485], ["O", 0.838, 0.6672, 0.6218], ["O", 0.3568, 0.1588, 0.9659], ["Al", 0.5059, 0.1423, 0.9466], ["Al", 0.6003, 0.0029, 0.8946], ["O", 0.1575, 0.6985, 0.6716], ["Pr", 0.2158, 0.2383, 0.7236], ["O", 0.0621, 0.1036, 0.8453], ["Pr", 0.1541, 0.5574, 0.9341], ["O", 0.6009, 0.3063, 0.8138], ["Al", 0.6881, 0.6702, 0.9411], ["O", 0.524, 0.5313, 0.9651], ["O", 0.5748, 0.7088, 0.8647], ["O", 0.6608, 0.3288, 0.8753], ["O", 0.3306, 0.8272, 0.7252], ["O", 0.4921, 0.8262, 0.9125], ["Pr", 0.1559, 0.7226, 0.7713], ["O", 0.5101, 0.0225, 0.6156], ["O", 0.7462, 0.5825, 0.6842], ["O", 0.1738, 0.3466, 0.9625], ["O", 0.5006, 0.0316, 0.8674], ["O", 0.4751, 0.5393, 0.8129], ["Pr", 0.7338, 0.208, 0.8393], ["O", 0.1923, 0.2241, 0.6734], ["O", 0.8836, 0.1957, 0.8038], ["O", 0.2114, 0.8203, 0.8169], ["O", 0.6738, 0.8191, 0.7481], ["Al", 0.1729, 0.0943, 0.8723], ["O", 0.3741, 0.055, 0.6675], ["O", 0.7357, 0.8546, 0.8076], ["Al", 0.3377, 0.4866, 0.7877], ["O", 0.6523, 0.0917, 0.668], ["O", 0.0218, 0.6366, 0.7265], ["O", 0.0142, 0.6359, 0.9082], ["O", 0.3399, 0.6545, 0.7794], ["O", 0.81, 0.8248, 0.9162], ["O", 0.2047, 0.4514, 0.7132], ["Pr", 0.9637, 0.3825, 0.7271], ["O", 0.1481, 0.3205, 0.6203], ["Pr", 0.0557, 0.0957, 0.7934], ["Pr", 0.3676, 0.3475, 0.9326], ["O", 0.1185, 0.9058, 0.7045], ["O", 0.6536, 0.821, 0.9636], ["Pr", 0.0677, 0.6874, 0.8572], ["O", 0.4945, 0.9868, 0.966], ["O", 0.9899, 0.0043, 0.6197], ["O", 0.6958, 0.2169, 0.7416], ["O", 0.357, 0.1897, 0.8603], ["O", 0.9715, 0.4828, 0.9647], ["O", 0.7212, 0.5985, 0.7639], ["O", 0.9555, 0.3563, 0.6762], ["Al", 0.4884, 0.1787, 0.8825], ["O", 0.841, 0.6629, 0.8479], ["O", 0.176, 0.3684, 0.8056], ["Pr", 0.6715, 0.7073, 0.6519], ["O", 0.6672, 0.321, 0.6227], ["O", 0.8178, 0.1724, 0.6174], ["Pr", 0.8733, 0.7702, 0.7186], ["Al", 0.6615, 0.1563, 0.6333], ["Pr", 0.5015, 0.0846, 0.7082], ["Al", 0.4283, 0.6733, 0.8865], ["Pr", 0.4298, 0.2965, 0.6553], ["O", 0.6355, 0.132, 0.9208], ["O", 0.172, 0.8158, 0.964], ["Pr", 0.8938, 0.5263, 0.6545], ["O", 0.0931, 0.9089, 0.8794], ["O", 0.3549, 0.6848, 0.9655], ["Al", 0.1646, 0.7689, 0.7056], ["O", 0.9913, 0.3525, 0.9052], ["O", 0.9499, 0.8729, 0.7689], ["Pr", 0.1288, 0.9564, 0.6524], ["O", 0.0051, 0.0079, 0.9632], ["O", 0.2907, 0.1451, 0.7802], ["O", 0.9844, 0.4278, 0.839], ["O", 0.018, 0.4996, 0.6191], ["Pr", 0.4805, 0.7691, 0.822], ["O", 0.331, 0.6589, 0.619], ["O", 0.6439, 0.3084, 0.964], ["Pr", 0.7314, 0.0505, 0.7676], ["Pr", 0.6082, 0.4887, 0.8464], ["Pr", 0.9198, 0.1224, 0.9284], ["Pr", 0.3796, 0.0715, 0.8168], ["Pr", 0.4013, 0.8472, 0.6494], ["O", 0.6576, 0.8581, 0.6197], ["Pr", 0.0407, 0.8543, 0.9304], ["O", 0.8289, 0.6723, 0.9631], ["O", 0.8693, 0.9048, 0.6777], ["O", 0.6282, 0.52, 0.9166], ["Pr", 0.8348, 0.8681, 0.8643], ["O", 0.1877, 0.8366, 0.6192], ["O", 0.4998, 0.4929, 0.6224], ["Al", 0.76, 0.7691, 0.7769], ["O", 0.2912, 0.654, 0.8625], ["O", 0.8247, 0.1626, 0.9659], ["O", 0.5619, 0.0123, 0.8055], ["O", 0.313, 0.1531, 0.619], ["Al", 0.5051, 0.8377, 0.9509], ["O", 0.3833, 0.437, 0.7553], ["O", 0.7638, 0.0452, 0.8783], ["Pr", 0.2008, 0.4832, 0.6567], ["O", 0.451, 0.2636, 0.716], ["O", 0.3251, 0.5091, 0.9043], ["Pr", 0.7886, 0.4212, 0.9217]]}, "definitions": "The barrier for holes is the channel's valence edge less the insulator's, and that for electrons is the insulator's conduction edge less the channel's. By our own rule, the glass's valence edge passes over one filled level for every 20 anions, which in oxides usually puts it 0.2 to 0.7 eV under the highest, and with nitrogen can put it further. Its conduction edge passes over up to as many empty levels that are spread over fewer than ten atoms.", "run_times": ["r²SCAN and HSE06 on the channel's crystal in our DFT code (8 atoms): 8 s on 16 vCPUs (Intel Xeon).", "melt, quench and vibrations of the glass with PET-MAD, 6 runs (100 atoms): 1,704 to 2,248 s each on 4 vCPUs (AMD EPYC).", "r²SCAN relaxation of the glass in our DFT code, 6 runs (100 atoms): 174 to 504 s each on 16 vCPUs (AMD EPYC).", "levels of the glass in our DFT code, once with HSE06 and twice with dielectric-dependent PBE0, 6 runs (100 atoms): 369 to 970 s each on 16 vCPUs (AMD EPYC, Intel Xeon).", "melt and quench of the insulator on the channel with PET-MAD, 10 runs (280 atoms): 522 to 3,411 s each on 16 vCPUs (AMD EPYC, Intel Xeon).", "r²SCAN relaxation of the stack in our DFT code, 10 runs (376 atoms): 216 to 668 s each on 16 vCPUs (AMD EPYC, Intel Xeon)."]}